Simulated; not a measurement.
{"formula": "Mo2Se3S", "space_group": "P3m1", "property": "Seebeck coefficient against doping and temperature", "of": {"carriers": "electrons"}, "method": {"name": "Boltzmann equation at a constant relaxation time, on HSE06's bands with spin–orbit coupling, as our own script fitted them to its levels and r²SCAN's", "program": "The DFT code and BoltzTraP2 26.3.1", "known_error": "In our tests on 16 doped crystals with gaps under 1 eV in r²SCAN, it missed 66 measured coefficients by 20 μV/K in the median, and nine in ten by under 70. Our checks add no k-points between the lines that a note describes, so a value can occasionally be off by several times what they show, above all where many bands cross near an edge, as in a supercell."}, "notes": ["Each mass is that of one parabolic band with as many electrons and the same conductivity or Seebeck coefficient.", "While one sign of carrier conducts, the coefficient depends on how the relaxation time changes with energy, and not on its length. The second set of values has scattering in proportion to the density of states, which in doped crystals missed measurements by more, nearly always falling short, and sometimes had the wrong sign.", "Doping only moves the Fermi level in the static crystal's bands, which is crude at 10²¹ per cm³. Phonon drag and polarons are left out, and whether the crystal can be so doped or so heated isn't calculated."], "caution": "Some of these results are doubtful; see the notes after them.", "values": {"net_doping_per_cm3": [1e+18, 1e+19, 1e+20, 1e+21], "seebeck_coefficient_microvolt_per_K": {"300 K": [-521, -324, -142, -60], "600 K": [-624, -427, -239, -106], "900 K": [-684, -497, -304, -141]}, "seebeck_coefficient_with_scattering_by_density_of_states_microvolt_per_K": {"300 K": [-477, -281, -107, -12], "600 K": [-557, -359, -167, -27], "900 K": [-593, -412, -218, -56]}, "seebeck_coefficient_by_axis_microvolt_per_K": {"a": {"300 K": [-520, -323, -140, -51], "600 K": [-615, -418, -228, -94], "900 K": [-672, -484, -291, -130]}, "c": {"300 K": [null, null, null, -110], "600 K": [-857, -657, -440, -168], "900 K": [-815, -629, -425, -195]}}, "conductivity_over_relaxation_time_1e18_per_ohm_m_s": {"300 K": [0.045, 0.45, 4.3, 34], "600 K": [0.04, 0.4, 3.8, 32], "900 K": [0.035, 0.34, 3.3, 28]}, "conductivity_over_relaxation_time_by_axis_1e18_per_ohm_m_s": {"a": {"300 K": [0.067, 0.67, 6.3, 43], "600 K": [0.057, 0.57, 5.5, 40], "900 K": [0.048, 0.47, 4.5, 35]}, "c": {"300 K": [null, null, null, 15], "600 K": [0.0046, 0.047, 0.58, 15], "900 K": [0.0094, 0.093, 1.0, 14]}}, "undoped_seebeck_coefficient_microvolt_per_K": {"600 K": -191, "900 K": -117}, "undoped_seebeck_coefficient_with_scattering_by_density_of_states_microvolt_per_K": {"600 K": 138, "900 K": 139}, "undoped_seebeck_coefficient_by_axis_microvolt_per_K": {"a": {"600 K": -258, "900 K": -117}, "c": {"600 K": 488, "900 K": -124}}, "undoped_conductivity_over_relaxation_time_1e18_per_ohm_m_s": {"600 K": 6.2e-05, "900 K": 0.0053}, "undoped_conductivity_over_relaxation_time_by_axis_1e18_per_ohm_m_s": {"a": {"600 K": 8.5e-05, "900 K": 0.0071}, "c": {"600 K": 1.7e-05, "900 K": 0.0016}}, "undoped_carriers_of_each_sign_per_cm3": {"600 K": 890000000000000.0, "900 K": 8.5e+16}, "fermi_level_above_the_conduction_band_bottom_eV": {"300 K": [-0.1, -0.03, 0.05, 0.22], "600 K": [-0.25, -0.13, 0.0, 0.2], "900 K": [-0.43, -0.25, -0.06, 0.17]}, "conductivity_mass_in_electron_masses": {"300 K": [0.63, 0.63, 0.66, 0.83], "600 K": [0.71, 0.71, 0.74, 0.89], "900 K": [0.82, 0.82, 0.84, 1.0]}, "seebeck_mass_in_electron_masses": {"300 K": [1.2, 1.2, 1.2, 2.0], "600 K": [1.4, 1.4, 1.4, 1.9], "900 K": [1.6, 1.6, 1.6, 1.9]}, "highest_power_factor_over_relaxation_time_1e10_W_per_m_K2_s": {"300 K": 12, "600 K": 35, "900 K": 56}, "doping_at_that_power_factor_per_cm3": {"300 K": 9e+20, "600 K": 9e+20, "900 K": 1e+21}, "seebeck_coefficient_at_that_power_factor_microvolt_per_K": {"300 K": -62, "600 K": -110, "900 K": -144}, "with_a_coefficient_of_at_least_100_microvolt_per_K": {"highest_power_factor_over_relaxation_time_1e10_W_per_m_K2_s": {"300 K": 8.6}, "doping_at_that_power_factor_per_cm3": {"300 K": 9e+19}, "seebeck_coefficient_at_that_power_factor_microvolt_per_K": {"300 K": -150}}, "gap_of_these_bands_eV": 1.19}, "structure": {"cell": {"a": 3.271, "c": 12.923}, "sites": [["Mo", "1a", 0, 0, 0], ["Mo", "1b", "1/3", "2/3", 0.4902], ["Se", "1a", 0, 0, 0.361], ["Se", "1a", 0, 0, 0.6193], ["Se", "1b", "1/3", "2/3", 0.8699], ["S", "1b", "1/3", "2/3", 0.117]], "relaxed_in": "r²SCAN+rVV10", "starting_structure": "a calculated one from the Open Quantum Materials Database"}, "ground_state": {"method": "r²SCAN+rVV10", "program": "dft", "energy_above_hull_meV_per_atom": 7, "magnetic_order": "none"}, "notes_on_the_results": {"notes": ["The bands are r²SCAN's, corrected by a fit to HSE06's own levels at 52 k-points. Near the edges the fit misses a point that is left out of it by about 5 meV, on average.", "The bands have a gap of 1.19 eV, against a gap of 0.84 eV in r²SCAN with spin–orbit coupling.", "The sums count the calculated bands' states within 1.2 eV of the band edges, with BoltzTraP2's limit on the Fermi function's argument (fd._FD_XMAX) set to 60. For the second set, our script finds the mean squared velocity at each energy in bins of 0.005 meV, on up to eight randomly shifted k-meshes.", "BoltzTraP2 interpolated the bands from 351 k-points that symmetry leaves distinct, and misses further points near the edges by about 7 meV. The crystal's lattice planes lie up to 12.9 Å apart, so each k-point near a band edge was put on a line of 12 across the zone, at right angles to those planes. As a check, the sums were repeated with lines of half as many, and with a Fourier series that is smoother from one line to the next, each time with other random shifts. That changes the given tables of Seebeck coefficients and conductivities by 3% or less, with a coefficient's size taken as at least 86 μV/K and at most 500. The values along an axis are null wherever it conducts under 2% as well as the best, since the fit's errors of a few meV can exceed the bands' own dispersion along it.", "The undoped crystal's own electrons and holes change the coefficient by 10 μV/K or more up to 10¹⁸ per cm³ at 900 K, and the second set's often at heavier doping and lower temperature too. Those values hang on the gap, and on giving electrons and holes the same relaxation time.", "The undoped values hang on the gap, and the coefficient above all on the assumption that electrons and holes have the same relaxation time. At 600 and 900 K the two sets disagree even in its sign, so the bands alone don't settle it. At 600 and 900 K they hold only for a perfect crystal, since a real one's defects can outnumber so few carriers. At 300 K so few carriers cross the gap that they aren't given.", "The values without an axis are for grains of all orientations side by side. It can conduct under 5% as well along c as it does at best, so the coefficient there is of little use, and a few carriers of the other sign can set it.", "The highest power factor is sought among the dopings of 10¹⁷ to 10²¹ per cm³ that give the coefficient the carriers' own sign, and leave the Fermi level within 0.5 eV of the gap. At 300 K its coefficient is under 100 μV/K in size, so the carriers' own conduction of heat would leave a poor thermoelectric.", "The remaining notes are on the crystal's structure and ground state.", "At its size, the gap in r²SCAN+rVV10 is typically 20 to 40% too narrow, by our tests, and can be under half the real one."]}, "run_times": {"this_property": ["r²SCAN single point, 2 runs (6 atoms): 4 s (98 k-points) and 7 s (432 k-points) on 4 vCPUs (AMD EPYC).", "r²SCAN single point with band energies, 2 runs (6 atoms, 225 k-points): 5 s (bands at 12 k-points) and 13 s (bands at 123 k-points) on 4 vCPUs (AMD EPYC).", "r²SCAN+SOC single point with band energies, 4 runs (6 atoms, 225 k-points): from 13 s (bands at 50 k-points) to 23 s (bands at 125 k-points) on 16 vCPUs, summing to 73 s.", "r²SCAN+SOC single point with band energies, 2 runs (6 atoms, 225 k-points): 17 s (bands at 15 k-points) and 22 s (bands at 7 k-points) on 4 vCPUs (AMD EPYC).", "Gaussian-process model of a hybrid's correction to the bands, 3 runs: 1 to 2 s each on 4 vCPUs (AMD EPYC), summing to 4 s.", "HSE06+SOC single point with band energies, 2 runs (6 atoms, 36 k-points, light settings): 87 s (bands at 25 k-points) and 92 s (bands at 20 k-points) on 16 vCPUs (AMD EPYC).", "BoltzTraP2, band interpolation and Boltzmann transport, 3 runs (6 atoms, 14 bands): from 19 s (189 irreducible k-points) to 20 s (351 irreducible k-points) on 4 vCPUs (Intel Xeon), summing to 58 s.", "Together these used 76 vCPU-minutes."]}}